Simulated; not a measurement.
{"formula": "Cs2AuTaSe4", "space_group": "Fddd", "property": "relaxed structure and formation energy", "method": {"name": "r²SCAN+rVV10", "program": "dft"}, "notes": ["A learned potential took the relaxation's first steps, and DFT finished it. No distortion of lower symmetry was looked for, except any that an order of spins or orbitals brings, so the crystal may be unstable against one.", "The values with spin–orbit coupling rest on a further run, with no atom moved. All the others leave it out.", "The hull is built from a list of measured and predicted phases of these elements, in the same method. Most of those were relaxed by a learned potential and then loosely by DFT, which in a few left the potential's cell as it was.", "In our tests the cohesive energies of 22 transition metals missed by 0.4 eV per atom on average, and a compound carries its elements' errors in proportion.", "The formation energy is relative to bcc Cs, fcc Au, bcc Ta and trigonal Se.", "Our list of phases has no other structure of this formula, so none was compared.", "The gap in r²SCAN+rVV10 is typically 20 to 30% too narrow, by our tests."], "values": {"formation_energy_eV_per_atom": -1.074, "energy_above_hull_meV_per_atom": 8, "cohesive_energy_eV_per_atom": 4.14, "band_gap_eV": 1.86, "gap_is_direct": false, "least_direct_gap_eV": 2.05, "density_g_per_cm3": 5.91, "volume_Å3_per_atom": 33.68, "magnetic_order": "none", "formation_energy_with_spin_orbit_eV_per_atom": -1.072, "band_gap_with_spin_orbit_eV": 1.84, "least_direct_gap_with_spin_orbit_eV": 2.0, "dimensions_of_bonding": 3, "is_polar": false, "nearest_neighbours_Å": {"Ta–Se": 2.42, "Au–Se": 2.61, "Cs–Se": 3.59}, "neighbours": {"Cs": "8 Se at 3.59 to 3.89 Å", "Au": "4 Se at 2.61 Å and 2 Ta at 2.98 Å [AuSe₄ tetrahedron, angles 102 to 114°]", "Ta": "4 Se at 2.42 Å and 2 Au at 2.98 Å [TaSe₄ tetrahedron, angles 107 to 113°]", "Se": "1 Ta at 2.42 Å, 1 Au at 2.61 Å (Ta–Se–Au 72°) and 4 Cs at 3.59 to 3.89 Å"}, "lowest_mixture_of_other_formulas": [{"formula": "Cs3TaSe4", "space_group": "Pnma", "share_of_atoms": 0.5, "formation_energy_eV_per_atom": -1.406, "structure_is_from": "Alexandria"}, {"formula": "CsTaSe3", "space_group": "Pnma", "share_of_atoms": 0.312, "formation_energy_eV_per_atom": -1.178, "structure_is_from": "the Materials Project"}, {"formula": "AuSe", "space_group": "C2/m", "share_of_atoms": 0.125, "formation_energy_eV_per_atom": -0.088, "structure_is_from": "the Materials Project"}, {"formula": "Au", "share_of_atoms": 0.062}], "energy_above_that_mixture_meV_per_atom": 8}, "structure": {"origin_choice": 2, "cell": {"a": 5.956, "b": 14.503, "c": 24.95}, "sites": [["Cs", "16g", 0.125, 0.125, 0.3027], ["Au", "8a", 0.125, 0.125, 0.125], ["Ta", "8b", 0.125, 0.125, 0.625], ["Se", "32h", 0.099, 0.2752, 0.8183]], "relaxed_in": "r²SCAN+rVV10", "before_relaxation": {"source": "a calculated one from the Alexandria database", "space_group": "Fddd", "origin_choice": 2, "cell": {"a": 6.028, "b": 15.062, "c": 25.694}, "sites": [["Cs", "16g", 0.125, 0.125, 0.3032], ["Au", "8a", 0.125, 0.125, 0.125], ["Ta", "8b", 0.125, 0.125, 0.625], ["Se", "32h", 0.0968, 0.2781, 0.8192]]}}, "notes_on_the_results": {"notes": ["Through its 4 Se, Au shares edges with 2 Ta. Through its 4 Se, Ta shares edges with 2 Au. That count leaves out Cs.", "The relaxed crystal is itself among the listed phases, one from Alexandria.", "No moments survive from a start with parallel spins.", "The band gap is indirect, from a point near k = (0.57, 0, 0) to Γ. The least direct gap lies at a point near k = (0.52, 0, 0). Here k is in the reciprocal axes of the conventional cell."], "on_the_method": {"known_error": "On compounds with a large volume per atom in our tests, it missed measured formation enthalpies by 0.06 eV per atom and volumes by 1.7% on average. Its competing phases and elements may have used any of our builds. Put on one zero, their energies agreed within 0.13 meV per atom in nine of ten, but about one magnetic run in fifty ended in another state."}}, "run_times": {"relaxation_and_ground_state": ["The learned potential PET-MAD, first guess at the structure, which DFT may not use (16 atoms): 14 s on 4 vCPUs (Intel Xeon).", "r²SCAN+rVV10 single point, 2 runs (16 atoms): 16 s (15 k-points) and 24 s (20 k-points, spin-polarised) on 4 vCPUs (Intel Xeon).", "r²SCAN+rVV10 single point (16 atoms, 80 k-points): 12 s on 16 vCPUs (Intel Xeon).", "r²SCAN+rVV10 relaxation (16 atoms, 20 k-points, 7 steps): 16 s on 16 vCPUs (Intel Xeon).", "r²SCAN+rVV10 single point with band energies, 2 runs (16 atoms, 20 k-points): 10 s (bands at 15 k-points) and 14 s (bands at 45 k-points) on 16 vCPUs (Intel Xeon).", "r²SCAN+rVV10 single point with band energies (16 atoms, 20 k-points, bands at 12 k-points): 23 s on 4 vCPUs (Intel Xeon).", "r²SCAN+rVV10+SOC single point with band energies (16 atoms, 15 k-points, bands at 11 k-points): 20 s on 16 vCPUs (Intel Xeon).", "Together these used 24 vCPU-minutes."]}}